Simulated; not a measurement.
{"formula": "GaAl2N3", "space_group": "Cc", "property": "second-order optical susceptibility", "method": {"name": "r²SCAN perturbation theory to third order, for the electrons at low frequency with the ions held", "program": "The DFT code for the response for the crystal's structure, with our own scripts for the figures over directions", "known_error": "In our tests on 17 crystals with gaps over 1.5 eV in r²SCAN, a main entry was typically 15% from the one measured with infrared light and at worst 3 times it, in NaNO₂, and small entries were far rougher."}, "notes": ["The response has local fields but no excitons, and keeps r²SCAN's own gap, which is about 3.9 eV on its k-mesh, though a mesh can miss the band edges.", "d is half of χ⁽²⁾, in Voigt's notation with x along a, y along b and z normal to both. Symmetry, and Kleinman's at low frequency, gives the entries that aren't listed, and all change sign in the inverted crystal.", "A powder's d is Kurtz and Perry's root mean square over orientations, which ignores phase matching. The largest d is a size, without its sign.", "Miller's ratio is the powder's d over the cube of the mean linear susceptibility.", "The remaining notes are on the crystal's structure and ground state.", "The gap in r²SCAN is typically 20 to 30% too narrow, by our tests."], "structure": {"cell": {"a": 5.403, "b": 9.359, "c": 5.404, "beta": 109.48}, "sites": [["Ga", "4a", 0, 0.0844, 0], ["Al", "4a", 0, 0.2512, 0.4998], ["Al", "4a", 0.4993, 0.0831, 0.4998], ["N", "4a", 0.3692, 0.4123, 0.118], ["N", "4a", 0.3716, 0.245, 0.6281], ["N", "4a", 0.3837, 0.083, 0.1286]], "relaxed_in": "r²SCAN", "starting_structure": "a calculated one from the Alexandria database"}, "values": {"powder_d_pm_per_V": 1.41, "largest_d_with_pump_and_harmonic_polarised_alike_pm_per_V": 1.95, "light_polarised_for_that_d": "at θ = 71° from z and φ = 120° from x", "d_pm_per_V": {"d33": -1.9, "d12": -1.37, "d11": 1.36, "d32": 0.98, "d31": 0.96, "d13": 0.03}, "refractive_indices_for_light_polarised": {"at θ = 40° from z and φ = 180° from x": 2.152, "along b": 2.153, "at θ = 50° from z and φ = 0° from x": 2.154}, "miller_ratio_pm_per_V": 0.029}, "measured": ["Measured on Al2GaN3 (alloy, P63mc): refractive index 2.174 (film, in the basal plane, prism coupling at 632.8 nm).", "Measured on Al2GaN3 (alloy, P63mc): refractive index 2.176 (film, in the basal plane, prism coupling at 632.8 nm)."], "ground_state": {"method": "r²SCAN", "program": "dft", "energy_above_hull_meV_per_atom": 18, "magnetic_order": "none"}, "notes_on_the_results": {"notes": ["The structure was relaxed with older ones.", "The remaining notes are on the crystal's structure and ground state.", "Another structure of this formula, one from the Materials Project in space group Cm, lies 12 meV per atom below the crystal."]}, "run_times": {"this_property": ["r²SCAN DFPT Raman tensors and χ⁽²⁾ with their ground state (12 atoms, 3×3×3 k-mesh, further k-points of its own for the field's response): 2.5 min on 16 vCPUs (Intel Xeon)."]}}